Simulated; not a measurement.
{"formula": "C3H4CuN3S", "space_group": "P2_1/c", "property": "relaxed structure and formation energy", "method": {"name": "r²SCAN+rVV10", "program": "dft", "known_error": "On molecular and organic crystals with hydrogen in our tests, none with a Hubbard U, it put 14 formation energies 0.1 eV per atom below their measured enthalpies, and made volumes 5% too small, on average. Its competing phases and elements may have used any of our builds. Put on one zero, their energies agreed within 0.13 meV per atom in nine of ten, but about one magnetic run in fifty ended in another state."}, "notes": ["The hull is built from a list of measured and predicted phases of these elements, in the same method. Most of those were relaxed by a learned potential and then loosely by DFT, which in a few left the potential's cell as it was.", "In our tests the cohesive energies of 22 transition metals missed by 0.4 eV per atom on average, and a compound carries its elements' errors in proportion.", "The formation energy leaves out zero-point energy, which matters with so much hydrogen.", "An organic compound can lie far above the hull and still keep, since its bonds change only over high barriers.", "The groups are judged by their atoms' distances, and leave out bonds to metals.", "A label such as C1 counts that element's sites, in the structure's order.", "The formation energy is relative to fcc Cu, graphite, N₂ molecules, H₂ molecules and orthorhombic S₈.", "Our list of phases has no other structure of this formula, so none was compared.", "r²SCAN+rVV10 puts Cu's and Ag's filled d levels too high, so such a compound's gap is typically 0.6 to 1.1 eV too narrow, and can close."], "structure": {"cell": {"a": 8.563, "b": 5.004, "c": 12.03, "beta": 114.37}, "sites": [["Cu", "4e", 0.0071, -0.0006, 0.342], ["C", "4e", 0.1982, 0.0067, 0.1518], ["C", "4e", 0.2586, 0.1059, 0.9976], ["C", "4e", 0.4225, 0.7205, 0.1227], ["N", "4e", 0.1089, 0.2234, 0.0971], ["N", "4e", 0.1465, 0.218, 0.4983], ["N", "4e", 0.2966, 0.5678, 0.5912], ["H", "4e", 0.311, 0.0941, 0.9302], ["H", "4e", 0.3858, 0.5639, 0.1697], ["H", "4e", 0.424, 0.6402, 0.039], ["H", "4e", 0.4506, 0.2037, 0.8182], ["S", "4e", 0.1903, 0.6735, 0.772]], "relaxed_in": "r²SCAN+rVV10", "before_relaxation": {"source": "a measured one from the Crystallography Open Database", "space_group": "P2_1/c", "cell": {"a": 8.819, "b": 5.084, "c": 12.146, "beta": 113.83}, "sites": [["Cu", "4e", 0.0059, 0.0007, 0.3412], ["C", "4e", 0.1956, 0.0101, 0.1516], ["C", "4e", 0.2516, 0.1053, 0.997], ["C", "4e", 0.4144, 0.7285, 0.1221], ["N", "4e", 0.1077, 0.2211, 0.098], ["N", "4e", 0.1424, 0.2232, 0.4979], ["N", "4e", 0.2908, 0.5636, 0.5909], ["H", "4e", 0.2967, 0.0996, 0.9398], ["H", "4e", 0.3634, 0.5631, 0.1245], ["H", "4e", 0.4605, 0.721, 0.0628], ["H", "4e", 0.4991, 0.2356, 0.8004], ["S", "4e", 0.192, 0.6663, 0.7726]]}}, "values": {"formation_energy_eV_per_atom": -0.017, "energy_above_hull_meV_per_atom": 212, "cohesive_energy_eV_per_atom": 4.52, "band_gap_eV": 2.55, "gap_is_direct": false, "least_direct_gap_eV": 2.6, "density_g_per_cm3": 2.51, "volume_Å3_per_atom": 9.78, "magnetic_order": "none", "covalent_groups_of_non_metals_per_formula_unit": {"C3H4N3S": 1}, "dimensions_of_bonding": 2, "is_polar": false, "nearest_neighbours_Å": {"C–H": 1.08, "C–N": 1.31, "C–S": 1.73, "Cu–N": 2.01}, "neighbours": {"Cu": "2 N at 2.01 and 2.08 Å and 2 S at 2.24 and 2.35 Å [CuN₂S₂ tetrahedron, angles 100 to 120°]", "C1": "2 N at 1.33 and 1.37 Å (108° apart) and 1 S at 1.73 Å", "C2": "1 H at 1.08 Å and 2 N at 1.31 and 1.35 Å (N–C–N 111°)", "C3": "3 H at 1.09 Å and 1 N at 1.45 Å", "N1 and N2": "1 C at 1.31 to 1.33 Å, 1 N at 1.38 Å (C–N–N 107 to 108°) and 1 Cu at 2.01 to 2.08 Å", "N3": "3 C (1 at 1.35, 1 at 1.37 and 1 at 1.45 Å)", "H1, H2, H3 and H4": "1 C at 1.08 to 1.09 Å", "S": "1 C at 1.73 Å and 2 Cu at 2.24 and 2.35 Å"}, "shortest_distances_of_other_pairs_Å": {"Cu–Cu": 3.31}, "lowest_mixture_of_other_formulas": [{"formula": "C3H6N6", "space_group": "P2_1/c", "share_of_atoms": 0.521, "formation_energy_eV_per_atom": -0.23}, {"formula": "NH3", "space_group": "P2_13", "share_of_atoms": 0.167, "formation_energy_eV_per_atom": -0.365, "structure_is_from": "the Materials Project"}, {"formula": "CuS", "space_group": "R-3m", "share_of_atoms": 0.167, "formation_energy_eV_per_atom": -0.291, "structure_is_from": "our own calculations"}, {"formula": "C", "share_of_atoms": 0.146}], "energy_above_that_mixture_meV_per_atom": 212}, "measured": ["Measured at an unlisted temperature: a = 8.819 Å, b = 5.084 Å, c = 12.146 Å and β = 113.83° (Wang et al., Crystal Growth & Design, 2010; COD 4500142). The relaxed volume is 5.7% smaller. In the measured cell, the relaxed fractional coordinates put every atom but H within 0.08 Å of its measured place, and every H within 0.58 Å. A measured place of H is often rough, above all where it was found with X-rays, which hardly see H and put it too near the atom that it is bonded to.", "Measured: volume 10.38 Å³/atom (296 K, diffraction)."], "notes_on_the_results": {"notes": ["DFT reaches this structure both by itself and after a learned potential has taken the relaxation's first steps. No distortion of lower symmetry was looked for, except any that an order of spins or orbitals brings, so the crystal may be unstable against one.", "Its volume ends 6% smaller than in the measured structure from which it began. The calculation leaves out thermal and zero-point expansion.", "Through its 2 N and 2 S, Cu shares corners with 2 Cu (Cu–S–Cu 92°). That count leaves out C.", "The strongest bonds, judged by their lengths, form layers, and the shortest contact between those is H–H at 2.12 Å. Between atoms other than H it is C–C at 3.43 Å.", "The CuS in the mixture lies 8 meV per atom below a measured form, which is in space group P6_3/mmc (COD 9009723).", "The relaxed crystal is itself among the listed phases, and the Materials Project or the COD lists a sample in its space group.", "No moments survive from a start with parallel spins.", "The band gap is indirect, from the zone-boundary point k = (0, 0.5, 0.5) to a point near k = (0, 0.25, 0). The least direct gap lies at a point near k = (0, 0.27, 0). Here k is in the reciprocal axes of the conventional cell."]}, "run_times": {"relaxation_and_ground_state": ["The learned potential PET-MAD, first guess at the structure, which DFT may not use (48 atoms): 20 s on 4 vCPUs (Intel Xeon).", "r²SCAN+rVV10 single point, 2 runs (48 atoms, 18 k-points, spin-polarised): 11 to 12 s each on 16 vCPUs (AMD EPYC).", "r²SCAN+rVV10 relaxation, 5 runs (48 atoms): from 13 s (24 k-points, 2 steps) to 28 s (96 k-points, 2 steps) on 16 vCPUs (AMD EPYC), summing to 97 s.", "r²SCAN+rVV10 single point with band energies, 3 runs (48 atoms, 24 k-points): from 12 s (bands at 43 k-points) to 22 s (bands at 73 k-points) on 16 vCPUs (AMD EPYC), summing to 49 s.", "Together these used 46 vCPU-minutes."]}}